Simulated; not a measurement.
{"series": "Guests making the same hops into vacancies of amorphous Ta₄₀W₃₅Si₂₅, in which only the guest changes", "guest": "Ir", "host": "amorphous Ta₄₀W₃₅Si₂₅", "what": "One Ir atom on a site of Ta or W, hopping into a vacancy of that site's element beside it. A real glass needn't diffuse by vacancies, which can close up, above all when it's warm.", "method": "Plane-wave PAW DFT in our DFT code, in neutral cells at the host's own lattice, with a Gaussian smearing of 0.1 eV and no vibrational terms. r²SCAN relaxed the atoms to about 0.025 eV/Å, and ran climbing-image elastic bands to 0.06, at the one k-point (¼, ¼, ¼) and without the program's default test that a top has only one unstable direction. Its energies are single points with a search for lower electronic states, on a shifted 2×2×2 mesh, with a smooth cutoff centred on 570 eV, and are extrapolated to no smearing. PBEsol and RPBE have the same structures, scaled to the host's volume in that functional, with no relaxation or search of their own, so a very low barrier can come out negative. They start from r²SCAN's state, or for a foreign guest from V to Ni afresh, with a moment on it.", "search": "The learned potential PET-MAD-S 1.6 tried 24 random vacancies, each with up to three of its nearest like atoms. 22 stayed open at both ends of a hop with a barrier, and each took its easiest such hop. r²SCAN ran 12 of them for the host's own atom, and these are among those that it confirmed. So they aren't a fair sample of all its sites, and probably favour that atom over a guest. A guest starts from that atom's band. The potential also relaxed three bowed paths for it, and r²SCAN ran the lowest that went another way, if that was about as low. Other neighbours' hops, and the vacancy's way back round the guest, weren't tried.", "definitions": "The substitution energy is that of exchanging a host atom for the guest, with both elements as reservoirs. It and the binding count from any lower state to which the host relaxed once its atom was put back (host_settled_by_eV). A vacancy's formation energy is against its own element too. The binding is positive where the guest makes the vacancy cheaper to form. The barrier is the path's top over its start. The activation over the host's own atom is the guest's barrier, less that atom's on the same hop and less the binding. An element's reference is its crystal, relaxed in each functional: face-centred cubic Ir; body-centred cubic Ta; body-centred cubic W. A rate is (kT/h) exp(−barrier/kT), with that prefactor assumed, for a guest that is already at the start. It ignores the hop back, and so is no rate of diffusion. Neighbours lie within 0.45 Å of the sum of the two covalent radii. Charges and volumes are Bader's, and are null where the program warned of unstable basins at or beside the guest, and for Be, whose charges proved erratic. Moments are Hirshfeld's, and in a host that is otherwise no magnet a small one on the cell alone may be an artefact. atoms_near lists those within 3.6 Å of the guest, by their x, y and z from it in Å. band is at the one k-point, and gives each image's distance of the guest from its start in Å, and its energy in eV. Of the other bands, an unfinished one was usually stopped as too high, so its top is no saddle, and one to no well ends under 0.05 eV below its top. band's_warnings are the program's own codes. estimated_change_at_a_relaxed_volume_eV comes from the pressures and the bulk modulus, and isn't included in any value.", "lab_check": "This sort of host hasn't been checked. In metallic glasses, changes between guests in the main method's mean activation over the host's own atom missed those in measured activation energies of diffusion by 105% of their size.", "known_errors": "Sites differ, and one guest's barriers in one host scatter by a median 60% of their mean. A missed path leaves a barrier too high. Twice as many bowed paths from another seed moved 48 barriers by a mean of 0.000 eV (0.0% of their mean size). Going from the one k-point to the mesh moved 1309 barriers of voids and vacancies by a mean of 0.05 eV (5% of their mean size), and a 3×3×3 mesh then moved 16 voids' barriers by a mean of 0.02 eV (1% of their mean size). VASP's r²SCAN, on the same structures, differed from 23 barriers by a mean of 0.005 eV (0.5% of their mean size). The test of a top's order left 13 voids' barriers unchanged, 12 of them in metallic glasses. Three more, in trial cells of nitrides, gave no comparison, as the repeat found a lower start. No larger cell was tried.", "the_host": {"cells": "3 periodic cells with no surface, chosen from four or five for a low energy and no strong Bragg peak, though so small a cell can be partly ordered or demixed. Learned potentials quenched them from the melt (NEP89, under 1 GPa, at about 4 and 60 K/ps). The learned PET-MAD-S 1.6 annealed each briefly and kept whichever of 570 or more local disturbances, swaps of unlike atoms among them, lowered it, and r²SCAN relaxed it to about zero stress. Such a glass can still settle further, and a deposited film can be more porous, less pure or crystalline.", "atoms_in_a_cell": {"Si": 25, "Ta": 40, "W": 35}, "in_r²SCAN_without_spin": {"density_g_cm3": 14.7, "one_cell's_rough_bulk_modulus_GPa": 240, "states_at_the_Fermi_level_per_eV_and_atom": 0.52, "mean_Bader_charges_e": {"Si": -0.92, "Ta": 0.78, "W": -0.23}}}, "over_the_hops": {"on_Ta_sites": {"substitution_energy_eV": {"count": 2, "mean": {"r²SCAN": -0.16, "PBEsol": -0.18, "RPBE": -0.22}, "r²SCAN's_range": [-0.74, 0.41], "r²SCAN's_standard_error": 0.58, "methods'_agreement_beyond_0.05_eV": {"on_each_member's_sign": {"agree": 2, "disagree": 0}, "on_each_pair's_order": {"agree": 1, "disagree": 0}}}, "binding_to_the_vacancy_eV": {"count": 2, "mean": {"r²SCAN": -0.09, "PBEsol": -0.06, "RPBE": -0.06}, "r²SCAN's_range": [-0.25, 0.06], "r²SCAN's_standard_error": 0.15, "methods'_agreement_beyond_0.05_eV": {"on_each_member's_sign": {"agree": 2, "disagree": 0}, "on_each_pair's_order": {"agree": 1, "disagree": 0}}}, "barrier_eV": {"count": 2, "mean": {"r²SCAN": 0.98, "PBEsol": 0.99, "RPBE": 0.91}, "r²SCAN's_range": [0.78, 1.18], "r²SCAN's_standard_error": 0.2, "methods'_agreement_beyond_0.05_eV": {"on_each_member's_sign": {"agree": 2, "disagree": 0}, "on_each_pair's_order": {"agree": 1, "disagree": 0}}}, "activation_over_the_host's_own_atom_eV": {"count": 2, "mean": {"r²SCAN": 0.13, "PBEsol": 0.18, "RPBE": 0.13}, "r²SCAN's_range": [-0.68, 0.95], "r²SCAN's_standard_error": 0.82, "methods'_agreement_beyond_0.05_eV": {"on_each_member's_sign": {"agree": 2, "disagree": 0}, "on_each_pair's_order": {"agree": 1, "disagree": 0}}}}, "on_W_sites": {"substitution_energy_eV": {"count": 2, "mean": {"r²SCAN": -1.27, "PBEsol": -1.17, "RPBE": -1.19}, "r²SCAN's_range": [-1.35, -1.19], "r²SCAN's_standard_error": 0.08, "methods'_agreement_beyond_0.05_eV": {"on_each_member's_sign": {"agree": 2, "disagree": 0}, "on_each_pair's_order": {"agree": 1, "disagree": 0}}}, "binding_to_the_vacancy_eV": {"count": 2, "mean": {"r²SCAN": 0.23, "PBEsol": 0.2, "RPBE": 0.18}, "r²SCAN's_range": [0.16, 0.3], "r²SCAN's_standard_error": 0.07, "methods'_agreement_beyond_0.05_eV": {"on_each_member's_sign": {"agree": 2, "disagree": 0}, "on_each_pair's_order": {"agree": 1, "disagree": 0}}}, "barrier_eV": {"count": 2, "mean": {"r²SCAN": 1.34, "PBEsol": 1.32, "RPBE": 1.22}, "r²SCAN's_range": [0.08, 2.6], "r²SCAN's_standard_error": 1.26, "methods'_agreement_beyond_0.05_eV": {"on_each_member's_sign": {"agree": 2, "disagree": 0}, "on_each_pair's_order": {"agree": 1, "disagree": 0}}}, "activation_over_the_host's_own_atom_eV": {"count": 2, "mean": {"r²SCAN": -0.44, "PBEsol": -0.37, "RPBE": -0.39}, "r²SCAN's_range": [-0.47, -0.41], "r²SCAN's_standard_error": 0.03, "methods'_agreement_beyond_0.05_eV": {"on_each_member's_sign": {"agree": 2, "disagree": 0}, "on_each_pair's_order": {"agree": 1, "disagree": 0}}}}}, "hops": [{"hop": 1, "cell": 1, "between_sites_of": "Ta", "barrier_eV": {"r²SCAN": 1.18, "PBEsol": 1.15, "RPBE": 1.1}, "end_over_start_eV": {"r²SCAN": -0.18, "PBEsol": -0.15, "RPBE": -0.15}, "substitution_energy_eV": {"r²SCAN": -0.74, "PBEsol": -0.71, "RPBE": -0.73}, "binding_to_the_vacancy_eV": {"r²SCAN": -0.25, "PBEsol": -0.24, "RPBE": -0.21}, "activation_over_the_host's_own_atom_eV": {"r²SCAN": 0.95, "PBEsol": 0.98, "RPBE": 0.89}, "barrier_of_the_host's_own_atom_eV": {"r²SCAN": 0.47, "PBEsol": 0.41, "RPBE": 0.42}, "vacancy's_formation_energy_with_no_guest_eV": {"r²SCAN": 3.08, "PBEsol": 3.1, "RPBE": 2.87}, "log10_of_the_hop's_rate_per_s": {"100 °C": {"r²SCAN": -3.0, "PBEsol": -2.7, "RPBE": -2.0, "spread": 1.0}, "400 °C": {"r²SCAN": 4.3, "PBEsol": 4.5, "RPBE": 4.9, "spread": 0.6}}, "in_r²SCAN": {"with_no_vacancy": {"distance_from_the_site_Å": 0.2, "neighbours": {"Si": {"count": 3, "shortest_Å": 2.38, "mean_Å": 2.6}, "Ta": {"count": 5, "shortest_Å": 2.75, "mean_Å": 2.9}, "W": {"count": 4, "shortest_Å": 2.78, "mean_Å": 2.98}}, "charge_e": -1.53, "volume_Å³": 20.3, "moment_μB": 0.0}, "at_the_start": {"neighbours": {"Si": {"count": 4, "shortest_Å": 2.4, "mean_Å": 2.61}, "Ta": {"count": 4, "shortest_Å": 2.86, "mean_Å": 2.94}, "W": {"count": 4, "shortest_Å": 2.86, "mean_Å": 3.01}}, "charge_e": -1.32, "volume_Å³": 20.9, "moment_μB": 0.0, "atoms_near": "Si -1.78 0.76 1.43; Si 2.48 0.13 -0.55; Si -1.04 0.06 -2.37; W 1.61 2.36 0.15; Ta 1.60 -2.37 0.01; W 1.11 1.32 -2.29; Si 0.27 -1.80 2.25; Ta -1.84 -2.16 0.63; W -2.83 -0.09 -0.77; Ta -1.17 2.61 -0.78; Ta 2.28 -0.03 2.00; W -0.07 0.59 3.34"}, "at_the_top": {"neighbours": {"Si": {"count": 3, "shortest_Å": 2.41, "mean_Å": 2.54}, "Ta": {"count": 3, "shortest_Å": 2.69, "mean_Å": 3.0}, "W": {"count": 2, "shortest_Å": 2.74, "mean_Å": 2.79}}, "charge_e": -1.15, "volume_Å³": 22.4, "moment_μB": 0.0, "atoms_near": "Si -1.21 1.18 -1.72; Si 2.37 0.84 0.50; Si -0.25 -2.63 -0.23; Ta 1.69 -1.67 1.25; W 1.14 2.09 -1.36; Ta -1.79 -1.39 1.65; W -2.75 0.69 0.17; Si -1.64 1.50 2.34; Ta -1.08 3.33 0.14; Si 0.28 -0.95 3.37; Ta -2.68 -2.10 -1.13"}, "moving_most_across_the_top": "the guest", "at_the_end": {"neighbours": {"Si": {"count": 2, "shortest_Å": 2.41, "mean_Å": 2.45}, "Ta": {"count": 4, "shortest_Å": 2.87, "mean_Å": 3.09}, "W": {"count": 6, "shortest_Å": 2.7, "mean_Å": 3.05}}, "charge_e": -1.27, "volume_Å³": 22.3, "moment_μB": 0.0}, "jump_Å": 2.63, "neighbours_left_behind": 7, "other_atoms_that_moved_over_1_Å": [], "band": [[0.0, 0.0], [0.3, 0.12], [0.7, 0.64], [1.3, 1.15], [1.9, 0.53], [2.5, 0.05], [2.6, -0.09]], "moved_with_spin": false, "rise_in_the_cell's_pressure_from_start_to_top_GPa": 0.03, "estimated_change_at_a_relaxed_volume_eV": {"barrier": 0.0}}}, {"hop": 2, "cell": 1, "between_sites_of": "W", "barrier_eV": {"r²SCAN": 0.08, "PBEsol": 0.06, "RPBE": 0.05}, "end_over_start_eV": {"r²SCAN": -1.34, "PBEsol": -1.45, "RPBE": -1.29}, "substitution_energy_eV": {"r²SCAN": -1.19, "PBEsol": -1.1, "RPBE": -1.14}, "binding_to_the_vacancy_eV": {"r²SCAN": 0.16, "PBEsol": 0.1, "RPBE": 0.11}, "activation_over_the_host's_own_atom_eV": {"r²SCAN": -0.41, "PBEsol": -0.28, "RPBE": -0.32}, "barrier_of_the_host's_own_atom_eV": {"r²SCAN": 0.33, "PBEsol": 0.24, "RPBE": 0.26}, "vacancy's_formation_energy_with_no_guest_eV": {"r²SCAN": 2.27, "PBEsol": 2.39, "RPBE": 2.11}, "log10_of_the_hop's_rate_per_s": {"100 °C": {"r²SCAN": 11.8, "PBEsol": 12.0, "RPBE": 12.2, "spread": 0.4}, "400 °C": {"r²SCAN": 12.5, "PBEsol": 12.7, "RPBE": 12.8, "spread": 0.3}}, "in_r²SCAN": {"with_no_vacancy": {"distance_from_the_site_Å": 0.3, "neighbours": {"Si": {"count": 3, "shortest_Å": 2.3, "mean_Å": 2.47}, "Ta": {"count": 5, "shortest_Å": 2.58, "mean_Å": 2.93}, "W": {"count": 4, "shortest_Å": 2.86, "mean_Å": 3.04}}, "charge_e": -1.76, "volume_Å³": 20.6, "moment_μB": 0.0}, "at_the_start": {"neighbours": {"Si": {"count": 3, "shortest_Å": 2.3, "mean_Å": 2.46}, "Ta": {"count": 4, "shortest_Å": 2.54, "mean_Å": 2.78}, "W": {"count": 3, "shortest_Å": 2.88, "mean_Å": 3.1}}, "charge_e": -1.74, "volume_Å³": 22.6, "moment_μB": 0.0, "atoms_near": "Si -0.46 0.12 -2.25; Si -2.20 1.24 0.17; Ta 1.64 0.07 1.93; Si 1.72 1.87 -0.21; Ta -1.61 -0.78 1.92; W -0.46 2.64 -1.07; Ta -0.95 -2.65 -0.65; Ta -0.68 2.19 2.05; W 0.60 -2.45 1.94; W -3.06 -0.94 -0.49; Ta 2.08 0.87 -2.77"}, "at_the_top": {"neighbours": {"Si": {"count": 2, "shortest_Å": 2.3, "mean_Å": 2.44}, "Ta": {"count": 6, "shortest_Å": 2.54, "mean_Å": 3.01}, "W": {"count": 3, "shortest_Å": 3.03, "mean_Å": 3.22}}, "charge_e": -1.64, "volume_Å³": 23.4, "moment_μB": 0.0, "atoms_near": "Si -1.03 0.55 -1.97; Ta 1.20 0.44 2.20; Si 1.26 2.25 0.04; Ta -1.35 -2.28 -0.41; Ta -1.98 -0.27 2.04; W 0.16 -2.09 2.19; Ta 1.56 1.24 -2.46; W -0.94 2.95 -0.79; Si -2.75 1.65 0.42; Ta 0.37 -1.80 -2.68; W 3.33 0.62 0.46; W -3.46 -0.55 -0.31; Ta -1.11 2.54 2.20"}, "moving_most_across_the_top": "the guest", "at_the_end": {"neighbours": {"Si": {"count": 1, "shortest_Å": 2.57, "mean_Å": 2.57}, "Ta": {"count": 6, "shortest_Å": 2.62, "mean_Å": 2.95}, "W": {"count": 4, "shortest_Å": 2.76, "mean_Å": 2.9}}, "charge_e": -1.5, "volume_Å³": 22.0, "moment_μB": 0.0}, "jump_Å": 2.95, "neighbours_left_behind": 7, "other_atoms_that_moved_over_1_Å": [], "band": [[0.0, 0.0], [0.7, 0.12], [1.2, -0.47], [1.7, -1.16], [2.0, -1.26], [2.3, -1.33], [2.7, -1.35], [3.0, -1.43]], "moved_with_spin": false, "rise_in_the_cell's_pressure_from_start_to_top_GPa": -0.39, "estimated_change_at_a_relaxed_volume_eV": {"barrier": -0.02}}}, {"hop": 3, "cell": 2, "between_sites_of": "W", "barrier_eV": {"r²SCAN": 2.6, "PBEsol": 2.57, "RPBE": 2.39}, "end_over_start_eV": {"r²SCAN": 0.39, "PBEsol": 0.51, "RPBE": 0.4}, "substitution_energy_eV": {"r²SCAN": -1.35, "PBEsol": -1.23, "RPBE": -1.25}, "binding_to_the_vacancy_eV": {"r²SCAN": 0.3, "PBEsol": 0.29, "RPBE": 0.25}, "activation_over_the_host's_own_atom_eV": {"r²SCAN": -0.47, "PBEsol": -0.45, "RPBE": -0.45}, "barrier_of_the_host's_own_atom_eV": {"r²SCAN": 2.77, "PBEsol": 2.74, "RPBE": 2.59}, "vacancy's_formation_energy_with_no_guest_eV": {"r²SCAN": 1.08, "PBEsol": 1.14, "RPBE": 1.03}, "log10_of_the_hop's_rate_per_s": {"100 °C": {"r²SCAN": -22.2, "PBEsol": -21.8, "RPBE": -19.4, "spread": 2.8}, "400 °C": {"r²SCAN": -6.3, "PBEsol": -6.1, "RPBE": -4.7, "spread": 1.6}}, "in_r²SCAN": {"with_no_vacancy": {"distance_from_the_site_Å": 0.2, "neighbours": {"Si": {"count": 2, "shortest_Å": 2.51, "mean_Å": 2.7}, "Ta": {"count": 6, "shortest_Å": 2.63, "mean_Å": 2.88}, "W": {"count": 4, "shortest_Å": 2.67, "mean_Å": 2.85}}, "charge_e": -1.6, "volume_Å³": 20.4, "moment_μB": 0.0}, "at_the_start": {"neighbours": {"Si": {"count": 2, "shortest_Å": 2.39, "mean_Å": 2.59}, "Ta": {"count": 6, "shortest_Å": 2.65, "mean_Å": 2.85}, "W": {"count": 3, "shortest_Å": 2.63, "mean_Å": 2.79}}, "charge_e": -1.83, "volume_Å³": 21.1, "moment_μB": 0.0, "atoms_near": "Si -0.63 -2.30 -0.19; W 1.82 0.76 1.75; Ta -1.60 0.20 -2.10; Si 2.66 0.51 -0.64; Ta -2.44 -0.80 1.08; W -1.88 2.05 0.33; Ta 2.01 -1.98 0.39; Ta 0.53 2.52 -1.24; Ta 1.27 -0.10 -2.64; W -0.66 1.07 2.66; Ta 0.00 -1.80 2.45; Si 0.45 3.01 1.29"}, "at_the_top": {"neighbours": {"Si": {"count": 2, "shortest_Å": 2.4, "mean_Å": 2.54}, "Ta": {"count": 6, "shortest_Å": 2.5, "mean_Å": 2.95}, "W": {"count": 1, "shortest_Å": 2.72, "mean_Å": 2.72}}, "charge_e": -1.58, "volume_Å³": 22.9, "moment_μB": 0.0, "atoms_near": "Si -1.11 -1.34 1.65; Ta 0.93 1.53 -1.74; Ta -2.16 1.35 -0.54; Si 2.12 1.51 0.62; Ta 1.61 -0.93 1.93; W 1.73 -1.35 -1.60; Ta -0.12 -3.03 -0.23; Ta -0.88 0.21 -3.20; Ta -3.29 -1.35 0.06; Si -2.01 -2.22 -1.99"}, "moving_most_across_the_top": "the guest", "at_the_end": {"neighbours": {"Si": {"count": 2, "shortest_Å": 2.37, "mean_Å": 2.37}, "Ta": {"count": 6, "shortest_Å": 2.68, "mean_Å": 2.87}, "W": {"count": 2, "shortest_Å": 2.62, "mean_Å": 2.84}}, "charge_e": -2.02, "volume_Å³": 22.0, "moment_μB": 0.0}, "jump_Å": 3.09, "neighbours_left_behind": 7, "other_atoms_that_moved_over_1_Å": [], "band": [[0.0, 0.0], [0.2, 0.24], [0.6, 1.24], [1.0, 2.03], [1.5, 2.57], [1.8, 2.66], [2.2, 2.27], [2.7, 1.28], [3.0, 0.58], [3.1, 0.41]], "moved_with_spin": false, "rise_in_the_cell's_pressure_from_start_to_top_GPa": 0.63, "estimated_change_at_a_relaxed_volume_eV": {"barrier": 0.05}}}, {"hop": 4, "cell": 3, "between_sites_of": "Ta", "barrier_eV": {"r²SCAN": 0.78, "PBEsol": 0.82, "RPBE": 0.73}, "end_over_start_eV": {"r²SCAN": -0.62, "PBEsol": -0.42, "RPBE": -0.49}, "substitution_energy_eV": {"r²SCAN": 0.41, "PBEsol": 0.35, "RPBE": 0.3}, "binding_to_the_vacancy_eV": {"r²SCAN": 0.06, "PBEsol": 0.11, "RPBE": 0.1}, "activation_over_the_host's_own_atom_eV": {"r²SCAN": -0.68, "PBEsol": -0.63, "RPBE": -0.62}, "barrier_of_the_host's_own_atom_eV": {"r²SCAN": 1.41, "PBEsol": 1.34, "RPBE": 1.25}, "vacancy's_formation_energy_with_no_guest_eV": {"r²SCAN": 2.66, "PBEsol": 2.61, "RPBE": 2.42}, "log10_of_the_hop's_rate_per_s": {"100 °C": {"r²SCAN": 2.3, "PBEsol": 1.8, "RPBE": 3.1, "spread": 1.3}, "400 °C": {"r²SCAN": 7.3, "PBEsol": 7.0, "RPBE": 7.7, "spread": 0.7}}, "in_r²SCAN": {"with_no_vacancy": {"distance_from_the_site_Å": 0.1, "neighbours": {"Si": {"count": 4, "shortest_Å": 2.52, "mean_Å": 2.59}, "Ta": {"count": 5, "shortest_Å": 2.71, "mean_Å": 3.08}, "W": {"count": 5, "shortest_Å": 2.83, "mean_Å": 3.0}}, "charge_e": -1.21, "volume_Å³": 19.1, "moment_μB": 0.0}, "at_the_start": {"neighbours": {"Si": {"count": 4, "shortest_Å": 2.44, "mean_Å": 2.49}, "Ta": {"count": 4, "shortest_Å": 2.8, "mean_Å": 3.19}, "W": {"count": 5, "shortest_Å": 2.84, "mean_Å": 3.04}}, "charge_e": -1.37, "volume_Å³": 20.4, "moment_μB": 0.0, "atoms_near": "Si 1.05 -2.16 -0.44; Si 2.18 0.49 0.98; Si -2.39 -0.71 -0.44; Si -0.11 1.82 1.77; Ta -1.44 0.96 -2.20; W -1.78 -0.06 2.21; W 0.86 -1.78 2.17; W 0.97 -0.76 -2.66; W -2.42 1.90 0.32; Ta -1.13 -2.20 -2.07; Ta 1.26 2.08 -2.31; Si -0.70 3.15 -0.97; Ta -1.77 -2.58 1.29; W 1.63 2.95 0.32"}, "at_the_top": {"neighbours": {"Si": {"count": 3, "shortest_Å": 2.37, "mean_Å": 2.53}, "Ta": {"count": 2, "shortest_Å": 2.83, "mean_Å": 2.89}, "W": {"count": 5, "shortest_Å": 2.62, "mean_Å": 3.07}}, "charge_e": -1.24, "volume_Å³": 21.6, "moment_μB": 0.0, "atoms_near": "Si 1.00 0.49 2.09; Si -0.04 -2.44 0.01; W -0.12 -1.14 -2.36; Si -1.25 1.54 1.92; Ta 0.22 1.97 -2.02; W 0.63 2.71 0.76; Ta -2.35 0.58 -1.69; W 2.84 1.47 -0.35; W -0.07 -1.96 2.58; Si -1.73 2.82 -0.53; W 2.34 -0.14 -2.41; Si -3.37 -1.02 0.07"}, "moving_most_across_the_top": "the guest", "at_the_end": {"neighbours": {"Si": {"count": 3, "shortest_Å": 2.43, "mean_Å": 2.51}, "W": {"count": 8, "shortest_Å": 2.71, "mean_Å": 2.93}}, "charge_e": -1.17, "volume_Å³": 20.5, "moment_μB": 0.0}, "jump_Å": 2.66, "neighbours_left_behind": 9, "other_atoms_that_moved_over_1_Å": ["Si 1.0"], "band": [[0.0, 0.0], [0.0, 0.14], [0.3, 0.34], [1.1, 0.83], [1.8, 0.5], [2.4, -0.22], [2.7, -0.54]], "moved_with_spin": false, "rise_in_the_cell's_pressure_from_start_to_top_GPa": 0.01, "estimated_change_at_a_relaxed_volume_eV": {"barrier": 0.0}}}], "run_times": ["r²SCAN relaxations and elastic bands in our DFT code, for a hop into a vacancy, 2 runs (99 atoms): 34 to 38 s each on one H100.", "searches for lower electronic states, and single points in r²SCAN, PBEsol and RPBE, in our DFT code, 11 runs (99 to 100 atoms): 1,414 to 4,836 s each on 16 vCPUs (AMD EPYC).", "a search for paths on the learned potential PET-MAD-S 1.6, 4 runs (99 atoms): 495 to 593 s each on 4 vCPUs (AMD EPYC, Intel Xeon).", "r²SCAN relaxations and elastic bands in our DFT code, for a hop into a vacancy, 4 runs (99 atoms): 619 to 1,037 s each on 16 vCPUs (AMD EPYC).", "searches for lower electronic states, and single points in r²SCAN, PBEsol and RPBE, in our DFT code, 4 runs (99 atoms): 126 to 150 s each on one H200.", "r²SCAN relaxations in our DFT code, of a guest on the host's site, 4 runs (100 atoms): 242 to 324 s each on 8 vCPUs (AMD EPYC).", "r²SCAN relaxations and elastic bands in our DFT code, for a hop into a vacancy, 2 runs (99 atoms): 36 to 38 s each on one H200.", "r²SCAN relaxation of an element's crystal in our DFT code, 3 runs (1 atoms): 9 to 21 s each on 8 vCPUs (AMD EPYC).", "PBEsol relaxation of an element's crystal in our DFT code, 3 runs (1 atoms): 7 to 20 s each on 8 vCPUs (AMD EPYC).", "RPBE relaxation of an element's crystal in our DFT code, 3 runs (1 atoms): 7 to 20 s each on 8 vCPUs (AMD EPYC)."]}